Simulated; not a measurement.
{"formula": "KCe(CO3)(PO4)", "space_group": "P2_1", "property": "orbital make-up of the electronic states", "method": {"name": "r²SCAN, with Löwdin's projections of the states", "program": "our DFT code", "known_error": "In our tests on 61 crystals, our DFT code and VASP agreed within 0.05 eV on a centre and 1 point on a share nine times in ten, but another choice of orbitals often changes a share by 10 to 60% of itself, and typically moves a centre by 0.1 eV, or by 0.3 for an early metal's d and 0.7 for a metal's p."}, "notes": ["Our DFT code projects the states on free atoms' orbitals, made orthogonal by Löwdin's method, and our own script averages over energy, so counts and shares are approximate.", "A shell's centre is the mean energy of the middle 80% of its filled states, over all its element's atoms, and its marks are the means around their 10% and 90% points. Its count includes its share of the bonds, so a formally empty shell has one too.", "What a shell has below the lowest energy that is counted, as in the 2s bands of N, O and F, is left out, so its count can be short.", "Energies are from the valence-band top, and states are counted down to −12 eV, or −17 for K 3p. A shell may have gaps between its marks, so its centre is a mean and needn't be a level. Weight in a distant band can pull a mark far out, and the centre too.", "The shares of the highest filled and the lowest empty state are means over any states that are degenerate with them. Those within 0.3 eV can differ, since a flatter band nearby can outweigh that state.", "The rest of the states lies in shells that aren't named, such as most elements' outer s, or in no orbital, as between the atoms. Most metals' empty p shells aren't projected on, so their neighbours' counts and shares take in part of that weight.", "The d shell of Ce is wide enough to take in part of the neighbours' states, so its weight in the filled states can be too high.", "These states are calculated without spin–orbit coupling, which would split Ce 4f.", "The remaining notes are on the crystal's structure and ground state.", "The gap in r²SCAN is typically 20 to 30% too narrow, by our tests."], "caution": "The crystal's structure or ground state is in some doubt; see the notes after the results.", "structure": {"cell": {"a": 4.404, "b": 6.966, "c": 10.318, "beta": 88.51}, "sites": [["K", "2a", 0.1502, 0, 0.1465], ["Ce", "2a", 0.2343, 0.9637, 0.6632], ["C", "2a", 0.5673, 0.9421, 0.898], ["P", "2a", 0.3586, 0.4644, 0.5882], ["O", "2a", 0.24, 0.4701, 0.4488], ["O", "2a", 0.278, 0.9772, 0.8835], ["O", "2a", 0.2625, 0.6414, 0.6688], ["O", "2a", 0.2564, 0.2854, 0.6651], ["O", "2a", 0.2964, 0.9627, 0.4355], ["O", "2a", 0.284, 0.4262, 0.2135], ["O", "2a", 0.3228, 0.4211, 0.994]], "relaxed_in": "r²SCAN", "starting_structure": "a calculated one from the Alexandria database"}, "values": {"filled_shells": {"K 3p": {"electrons_per_atom": 6.0, "centre_eV": -11.2, "lower_mark_eV": -11.3, "upper_mark_eV": -11.1}, "Ce 5d": {"electrons_per_atom": 1.3, "centre_eV": -3.75, "lower_mark_eV": -7.0, "upper_mark_eV": -1.2}, "Ce 4f": {"electrons_per_atom": 0.9, "centre_eV": -1.52, "lower_mark_eV": -4.4, "upper_mark_eV": -0.1}, "C 2p": {"electrons_per_atom": 1.4, "centre_eV": -5.38, "lower_mark_eV": -6.1, "upper_mark_eV": -4.8}, "P 3p": {"electrons_per_atom": 1.0, "centre_eV": -5.16, "lower_mark_eV": -6.0, "upper_mark_eV": -3.5}, "O 2p": {"electrons_per_atom": 4.8, "centre_eV": -2.75, "lower_mark_eV": -6.2, "upper_mark_eV": -0.7}}, "shares_within_0.3_eV_of_the_valence_band_top_percent": {"O 2p": 88, "Ce 4f": 8, "Ce 5d": 2, "the rest": 2}, "shares_within_0.3_eV_of_the_conduction_band_bottom_percent": {"Ce 4f": 96, "O 2p": 3, "the rest": 1}, "shares_of_the_highest_filled_state_percent": {"O 2p": 85, "Ce 4f": 11, "Ce 5d": 2, "the rest": 2}, "shares_of_the_lowest_empty_state_percent": {"Ce 4f": 99, "O 2p": 1}}, "ground_state": {"method": "r²SCAN", "program": "our DFT code", "energy_above_hull_meV_per_atom": 24, "magnetic_order": "none"}, "notes_on_the_results": {"notes": ["The highest energy at which K 3p holds most of the states is −11.08 eV, and the next band begins 2.95 eV above that.", "The remaining notes are on the crystal's structure and ground state.", "The crystal's relaxation moved far from the starting structure."]}, "run_times": {"this_property": ["Our DFT code, r²SCAN single point with density of states (22 atoms, 72 k-points, 624-point k-mesh for the density of states): 98 s on 16 vCPUs (Intel Xeon)."]}}